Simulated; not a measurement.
{"formula": "Zn2Sn2As3P", "space_group": "C2", "property": "infrared spectrum", "method": {"name": "r²SCAN+rVV10, from the harmonic vibrations at Γ and the Born charges, with the response to a field in r²SCAN", "program": "dft", "known_error": "In our tests of r²SCAN on 200 measured infrared and Raman lines of 41 crystals, half of the frequencies were within 1.6% and nine in ten within 7%, soft ones worst, but no intensity was compared with a measurement."}, "notes": ["By symmetry, the optical modes are 10A + 11B, seen in both Raman and infrared spectra.", "The lines are at their harmonic, transverse frequencies. Stability away from Γ wasn't calculated. Only some are described one by one, mostly the strongest. Intensities are areas, averaged over directions and for a mole of the formula as it's written. A relative one has the largest as 100. Brackets give the direction of the field that is absorbed. Only the main shares of the kinetic energy are given. A line with no motion named may still stretch bonds.", "The values leave out spin–orbit coupling."], "caution": "Some of these results are doubtful; see the notes after them.", "structure": {"cell": {"a": 12.963, "b": 5.793, "c": 5.776, "beta": 116.41}, "sites": [["Zn", "4c", 0.1207, 0, 0.8608], ["Sn", "4c", 0.1243, 0.4877, 0.3778], ["As", "2a", 0, 0.7659, 0], ["As", "4c", 0.25, 0.7416, 0.7769], ["P", "2b", 0, 0.2249, 0.5]], "relaxed_in": "r²SCAN+rVV10", "starting_structure": "a calculated one from the Open Quantum Materials Database"}, "values": {"infrared_active_lines": 21, "strongest_line_cm-1": 327, "its_intensity_km_per_mol": 261, "total_intensity_km_per_mol": 1631, "highest_polar_longitudinal_frequency_cm-1": 336, "lines": [{"frequency_cm-1": 68, "symmetry": "A (∥ b)", "relative_intensity": 0, "raman_active": true, "kinetic_energy": "Sn 37%, As 30%, Zn 30%"}, {"frequency_cm-1": 227, "symmetry": "A (∥ b)", "relative_intensity": 26, "raman_active": true, "kinetic_energy": "As 60%, Zn 40%", "motion": "stretches Zn–As"}, {"frequency_cm-1": 230, "symmetry": "B (⊥ b)", "relative_intensity": 84, "raman_active": true, "kinetic_energy": "As 61%, Sn 28%"}, {"frequency_cm-1": 232, "symmetry": "A (∥ b)", "relative_intensity": 20, "raman_active": true, "kinetic_energy": "As 64%, Sn 35%"}, {"frequency_cm-1": 232, "symmetry": "B (⊥ b)", "relative_intensity": 53, "raman_active": true, "kinetic_energy": "As 60%, Sn 23%, Zn 17%", "motion": "stretches Zn–As"}, {"frequency_cm-1": 235, "symmetry": "A (∥ b)", "relative_intensity": 65, "raman_active": true, "kinetic_energy": "As 64%, Sn 22%", "motion": "stretches Zn–As"}, {"frequency_cm-1": 236, "symmetry": "B (⊥ b)", "relative_intensity": 81, "raman_active": true, "kinetic_energy": "As 62%, Zn 23%", "motion": "stretches Zn–As"}, {"frequency_cm-1": 322, "symmetry": "B (⊥ b)", "relative_intensity": 95, "raman_active": true, "kinetic_energy": "P 81%, Zn 17%", "motion": "stretches Zn–P"}, {"frequency_cm-1": 324, "symmetry": "A (∥ b)", "relative_intensity": 81, "raman_active": true, "kinetic_energy": "P 83%", "motion": "stretches Zn–P"}, {"frequency_cm-1": 327, "symmetry": "B (⊥ b)", "relative_intensity": 100, "raman_active": true, "kinetic_energy": "P 87%"}], "all_absorbing_lines_cm-1": [68, 68, 86, 91, 94, 100, 168, 170, 196, 199, 200, 214, 227, 230, 232, 232, 235, 236, 322, 324, 327], "their_relative_intensities": [0, 0, 1, 0, 0, 1, 5, 1, 1, 6, 3, 1, 26, 84, 20, 53, 65, 81, 95, 81, 100]}, "ground_state": {"method": "r²SCAN+rVV10", "program": "dft", "energy_above_hull_meV_per_atom": 2, "magnetic_order": "none"}, "notes_on_the_results": {"notes": ["The second strongest line, at 322 cm⁻¹, is 95% as strong as the strongest, so a small error could make them change places.", "The Born charges, as means over directions and each element's atoms, are 1.82 for Zn, 2.41 for Sn, −2.02 for As and −2.43 for P.", "The remaining notes are on the crystal's structure and ground state.", "At its size, the gap in r²SCAN+rVV10 is typically 20 to 40% too narrow, by our tests, and can be under half the real one."]}, "run_times": {"this_property": ["r²SCAN+rVV10 finite-difference Γ-point phonons with their ground state (8 atoms, 200 k-points): 15 min on 16 vCPUs (Intel Xeon).", "r²SCAN DFPT permittivity and Born charges with their ground state (8 atoms, 200 k-points, 6,240-point k-mesh for the field's response in a reduced basis): 62 min on 32 vCPUs (Intel Xeon).", "Together these used 37 vCPU-hours."]}}